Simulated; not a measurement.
{"material": "amorphous B₇₅N₁₅Si₁₀ at 2.677 g/cm³", "nominal_atomic_percent": {"B": 75.0, "N": 15.0, "Si": 10.0}, "how_its_cells_were_made": "Learned potentials (NEPs) cooled 6 melts of about 100 atoms (starting temperature 3200 to 3800 K) at 7 to 33 K/ps, at the stated density. Of several coolings of each, the amorphous one of lowest energy was annealed by the learned potential PET-MAD. The amorphous ones were 6 from NEP89. VASP, in r²SCAN+rVV10 without spin, then relaxed each glass's atoms at 0 K. Springs hindered gas molecules from forming while it was hot. The density is an input. So fast a quench leaves far more dangling bonds than a real film has, and the composition may really crystallise or unmix.", "cell": "Number 6 of 6. One cell's values scatter about the glass's.", "atoms_in_the_cell": {"B": 75, "N": 15, "Si": 10}, "structure": {"method": "A learned potential's quench, last relaxed in r²SCAN+rVV10 by our DFT code.", "cubic_cell_side_angstrom": 9.312, "positions_angstrom": {"B": [[6.39, 0.05, 2.86], [1.21, 6.34, 7.07], [8.44, 4.1, 3.67], [2.12, 9.2, 2.18], [3.93, 5.38, 2.72], [5.21, 7.88, 3.37], [6.84, 3.55, 7.25], [3.91, 7.13, 2.54], [9.11, 1.14, 3.88], [7.76, 6.34, 2.85], [5.32, 4.74, 3.6], [3.56, 8.13, 3.93], [4.24, 7.28, 6.81], [6.87, 7.97, 8.76], [2.77, 7.73, 1.34], [5.03, 0.92, 8.91], [6.24, 6.28, 3.83], [6.84, 7.76, 2.86], [6.88, 1.1, 1.52], [2.03, 3.42, 4.27], [0.72, 4.48, 3.42], [0.46, 7.22, 4.82], [7.72, 9.11, 4.01], [3.02, 7.05, 5.46], [5.66, 8.67, 6.39], [3.09, 3.87, 6.0], [0.08, 2.7, 6.39], [8.17, 1.75, 8.74], [8.18, 5.99, 1.2], [8.29, 6.47, 5.42], [9.29, 3.61, 2.02], [2.68, 2.65, 7.25], [8.39, 8.16, 7.89], [7.55, 6.56, 7.89], [7.51, 1.39, 3.28], [4.91, 2.57, 1.63], [6.66, 2.68, 8.83], [8.29, 8.7, 0.31], [0.25, 2.62, 8.07], [6.95, 4.8, 3.08], [6.72, 6.34, 0.09], [1.75, 2.75, 5.85], [3.0, 4.41, 1.46], [8.0, 2.54, 4.43], [2.39, 4.76, 3.2], [4.36, 8.29, 5.38], [8.59, 1.3, 7.07], [9.18, 6.6, 8.06], [2.94, 6.39, 3.85], [1.3, 6.26, 3.29], [0.45, 7.94, 8.93], [0.3, 3.07, 4.65], [8.52, 8.36, 5.36], [5.48, 8.7, 8.17], [6.88, 1.77, 7.35], [5.78, 3.85, 2.27], [8.69, 5.62, 6.83], [8.94, 4.52, 0.69], [7.74, 2.57, 6.1], [1.18, 7.81, 2.33], [6.92, 7.9, 5.6], [4.35, 0.72, 5.84], [0.31, 6.1, 0.3], [3.84, 1.45, 7.51], [8.2, 3.51, 8.81], [3.53, 6.15, 1.17], [5.48, 0.87, 7.25], [7.38, 7.49, 1.27], [2.98, 8.64, 9.05], [2.51, 1.12, 6.23], [9.05, 5.89, 3.89], [9.22, 7.56, 1.26], [3.34, 5.36, 6.73], [1.54, 6.59, 1.34], [8.58, 3.96, 7.11]], "N": [[1.55, 7.32, 5.94], [3.04, 0.2, 3.36], [1.59, 1.08, 1.48], [1.68, 2.89, 8.51], [1.63, 8.61, 8.45], [3.53, 0.79, 8.99], [4.11, 7.9, 8.25], [4.74, 5.85, 7.24], [6.74, 6.42, 5.23], [8.19, 0.85, 0.67], [5.83, 1.83, 0.56], [4.79, 1.72, 4.75], [3.64, 3.14, 1.09], [8.9, 9.12, 6.74], [2.2, 5.59, 7.71]], "Si": [[4.67, 1.12, 3.15], [1.39, 8.95, 6.81], [4.6, 3.4, 4.9], [6.36, 5.44, 6.71], [2.56, 1.99, 0.45], [6.9, 4.46, 0.74], [0.0, 1.63, 1.9], [1.86, 1.35, 4.19], [1.73, 4.72, 9.21], [4.75, 6.43, 9.0]]}}, "density": {"method": "It's an input.", "g_per_cm3": 2.68}, "pressure": {"method": "The static pressure at that density, in r²SCAN+rVV10 by our DFT code.", "known_error": "It was within 1.5 GPa of VASP's in 19 films. It depends on the quench, and isn't a prediction of a deposited film's stress.", "gpa": 3.5}, "thermal_conductivity": {"method": "Calculated by the harmonic theory of Allen and Feldman, in r²SCAN+rVV10 without spin, by our plane-wave PAW DFT code. That relaxed the cell's atoms again at its volume, to 0.003 eV/Å, and found its force constants by perturbation theory, at 500 eV and the k-point (¼, ¼, ¼). They were interpolated to 4×4×4 wavevectors. The long-ranged forces of the Born charges are left out in this cell, where the filled and empty levels at that k-point, which may be a defect's, lie within 0.5 eV, and the levels there are smeared by 0.05 eV. A mode's diffusivity sums its couplings to the others by the heat flux, and we gave that sum's delta function a Gaussian's standard deviation of 2.1 meV, which is four spacings of the lower half of the modes. The modes have Bose–Einstein statistics, and the structure is frozen at every temperature. Anharmonicity, the long free paths of sound waves, any electrons' heat and a film's interfaces are left out.", "known_error": "It failed its check, and can read far too low. For 17 films of silicon nitride, silicon and carbon at room temperature, it gave a median 0.7 of the measured value, and 0.4 to 1.0 for eight in ten. It told them apart no better than one constant does. Hydrogenated silicon came out at a third of the measured value, and a bulk diamond-like carbon at under a tenth. Three carbon films read 0.8 to 1.5 at room temperature, and 0.4 to 0.9 at 100 K.", "cautions": ["Some of these results are doubtful; see the notes after them."], "at_300_k_w_per_m_k": 1.46, "along_x_y_and_z_at_300_k_w_per_m_k": [1.53, 1.52, 1.32], "by_temperature_w_per_m_k": {"100 K": 0.456, "150 K": 0.788, "200 K": 1.07, "250 K": 1.29, "300 K": 1.46, "400 K": 1.68, "500 K": 1.81, "600 K": 1.89}, "notes_on_the_results": {"cautions": ["In this cell, halving or doubling the Gaussian changes the value at 100 K by 28%."]}}, "run_times": ["r²SCAN+rVV10 relaxation, perturbation theory and Allen–Feldman sums in our DFT code (100 atoms): 296 s on 16 vCPUs (AMD EPYC)."]}